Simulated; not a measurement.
{"formula": "Na4ScNp3N8", "space_group": "C2/m", "property": "electric field gradients and quadrupole couplings", "method": {"name": "r²SCAN", "program": "dft", "known_error": "In our tests on 74 crystals, none a known magnet or with a U, 83 quadrupole couplings lay typically 10% from the measured ones, but small ones can be far off, and in four salts with nearly degenerate d orbitals Fe's Mössbauer splittings were mostly 1.6 to 3 times too large."}, "notes": ["The gradients are for atoms at rest. Vzz is the tensor's principal value of largest size. A coupling is the size of eQVzz/h, for the isotope's tabulated quadrupole moment Q (Stone, IAEA, INDC(NDS)-0833, 2021). A site's number counts its element's sites in the structure's order.", "Spin–orbit coupling is left out, which can move the gradients at and beside Np. In our tests it moved some heavy elements' by next to nothing, and Bi's in Bi₂Se₃ by over half.", "The gradients are those of the magnetic state, whose order, uneven filling of the orbitals or slight distortion can give a site a gradient or an asymmetry that the structure's symmetry forbids. Where it makes a site's atoms differ, the largest is given. An NQR line leaves out the hyperfine field of that order, which would split it.", "The remaining notes are on the crystal's structure and ground state.", "A partly filled 5f shell has several states in r²SCAN, and a calculation can end in one that is up to 0.1 eV per atom above the lowest, with another gap and another ranking of the magnetic orders. In our tests, r²SCAN's volumes for metals with moments on uranium, plutonium or americium ran from 6% too small to 15% too large. An order of the 5f electrons can distort a crystal far more here than it really does: in our tests it strained a cubic one by 3.5%.", "The ground state's moments on neptunium are the spins alone, without the orbital moments that spin–orbit coupling brings. The real moments on neptunium, and their order, may be quite different, and in many such metals they vanish.", "DFT can miss strong correlation in the 5f bands of neptunium, so the real states at the Fermi level may be quite different.", "The ground state's two gaps alone don't show whether spin–orbit coupling has inverted the bands.", "r²SCAN can give a metal moments that are too large, or that the real one lacks, and can choose the wrong order."], "caution": "Some of these results are doubtful; see the notes after them.", "structure": {"cell": {"a": 11.655, "b": 6.89, "c": 6.896, "beta": 125.76}, "sites": [["Na", "2a", 0, 0, 0], ["Na", "2b", 0, 0.5, 0], ["Na", "4e", 0.25, 0.25, 0], ["Sc", "2c", 0, 0, 0.5], ["Np", "2d", 0, 0.5, 0.5], ["Np", "4f", 0.25, 0.25, 0.5], ["N", "4i", 0.2343, 0, 0.6835], ["N", "4i", 0.2835, 0, 0.3082], ["N", "8j", 0.0284, 0.2562, 0.3159]], "relaxed_in": "r²SCAN", "starting_structure": "a calculated one from the Alexandria database"}, "values": {"sites": {"Na1": {"Vzz_1e21_V_per_m2": -0.66, "asymmetry": 0.68, "Vzz_axis": "at 44° to its shortest bond (to N)", "isotope": "23Na", "quadrupole_coupling_size_MHz": 1.65, "highest_NQR_line_MHz": 0.886}, "Na2": {"Vzz_1e21_V_per_m2": -1.04, "asymmetry": 0.18, "Vzz_axis": "at 29° to its shortest bond (to N)", "isotope": "23Na", "quadrupole_coupling_size_MHz": 2.62, "highest_NQR_line_MHz": 1.32}, "Na3": {"Vzz_1e21_V_per_m2": -0.82, "asymmetry": 0.24, "Vzz_axis": "at 35° to its shortest bond (to N)", "isotope": "23Na", "quadrupole_coupling_size_MHz": 2.07, "highest_NQR_line_MHz": 1.05}, "Sc": {"Vzz_1e21_V_per_m2": 4.45, "asymmetry": 0.73, "isotope": "45Sc", "quadrupole_coupling_size_MHz": 23.7, "highest_NQR_line_MHz": 4.78}, "Np1": {"Vzz_1e21_V_per_m2": null}, "Np2": {"Vzz_1e21_V_per_m2": null}, "N1": {"Vzz_1e21_V_per_m2": 1.38, "asymmetry": 0.76, "isotope": "14N", "quadrupole_coupling_size_MHz": 0.68, "highest_NQR_line_MHz": 0.639}, "N2": {"Vzz_1e21_V_per_m2": 0.87, "asymmetry": 0.13, "isotope": "14N", "quadrupole_coupling_size_MHz": 0.43, "highest_NQR_line_MHz": 0.337}, "N3": {"Vzz_1e21_V_per_m2": 1.03, "asymmetry": 0.09, "isotope": "14N", "quadrupole_coupling_size_MHz": 0.51, "highest_NQR_line_MHz": 0.394}}}, "ground_state": {"method": "r²SCAN", "program": "dft", "energy_above_hull_meV_per_atom": 8, "magnetic_order": "ferrimagnetic", "kind_of_order_is_decided_in_this_method": false}, "notes_on_the_results": {"notes": ["In 10²¹ V/m², Vzz comes out as +70.9 (asymmetry 0.08) at Np1 and +77.7 (asymmetry 0.24) at Np2. That isn't given as a value, since the f shell may be partly filled, and this calculation can't be relied on for which of its orbitals are filled.", "At Sc, N1, N2 and N3, a coarser mesh of k-points may change the gradient by up to a quarter, or by 0.04 × 10²¹ V/m² where it is small.", "The remaining notes are on the crystal's structure and ground state.", "The crystal's relaxation began in space group R-3m with 16 atoms in the primitive cell, and didn't keep that symmetry.", "The magnetic order is undecided, since the lowest states are too close to rank with confidence.", "The ground state's bands, in r²SCAN, touch or overlap only slightly, and that functional can close a real gap."]}, "run_times": {"this_property": ["r²SCAN single point with electric field gradients, 2 runs (16 atoms, spin-polarised): 2.5 min (384 k-points) and 5.2 min (900 k-points) on 16 vCPUs (Intel Xeon)."]}}